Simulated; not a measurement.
{"formula": "Eu2IBr3", "space_group": "P6_3mc", "property": "Bader charges", "method": {"name": "r²SCAN+rVV10, with Bader's analysis of the density", "program": "our DFT code", "known_error": "In our tests on over 100 crystals, our DFT code's and VASP's mean charges of an element differed by 0.01 e in the median, and by about 0.3 e at most, in perchlorates, where our DFT code's match a calculation with all the electrons."}, "notes": ["A Bader charge is not an oxidation state: in a salt it's usually smaller, and in an alloy it also counts how the atoms share the space.", "Our own script averages the atoms' charges, and gives any maximum of the density on a bond between two like atoms of a non-metal or metalloid to those atoms.", "The values leave out spin–orbit coupling.", "The remaining notes are on the crystal's structure and ground state.", "r²SCAN can make the volume of a compound of divalent Eu 5% too small.", "r²SCAN puts europium's filled 4f states too high, so the real gap may be much wider than r²SCAN's.", "With spin–orbit coupling a gap in r²SCAN+rVV10 is usually too narrow, so it needn't be nearer the real one than the gap without.", "r²SCAN+rVV10 can choose the wrong magnetic order, or give one to a crystal that really has none."], "caution": "The crystal's structure or ground state is in some doubt; see the notes after the results.", "structure": {"cell": {"a": 4.516, "c": 25.201}, "sites": [["Eu", "2b", "1/3", "2/3", 0], ["Eu", "2b", "1/3", "2/3", 0.263], ["I", "2b", "1/3", "2/3", 0.5756], ["Br", "2a", 0, 0, 0.2022], ["Br", "2a", 0, 0, 0.4402], ["Br", "2b", "1/3", "2/3", 0.8248]], "relaxed_in": "r²SCAN+rVV10", "starting_structure": "a calculated one from the Open Quantum Materials Database"}, "values": {"mean_charges_e": {"Eu": 1.52, "I": -0.72, "Br": -0.77}, "mean_basin_volumes_Å3": {"Eu": 21.6, "I": 51.9, "Br": 41.7}}, "ground_state": {"method": "r²SCAN+rVV10", "program": "our DFT code", "energy_above_hull_meV_per_atom": 66, "magnetic_order": "ferromagnetic", "kind_of_order_is_decided_in_this_method": false}, "notes_on_the_results": {"notes": ["The remaining notes are on the crystal's structure and ground state.", "The magnetic order is undecided, since the lowest states are too close to rank with confidence.", "The gap depends on the order: in r²SCAN+rVV10 and on the same k-points, another state, with opposed spins and no net moment, has a gap that is 0.05 eV wider."]}, "run_times": {"this_property": ["Our DFT code, r²SCAN+rVV10 single point with Bader charges (12 atoms, 128 k-points, spin-polarised): 36 s on 16 vCPUs (AMD EPYC)."]}}